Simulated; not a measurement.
{"material": "amorphous SiO₂/largely crystalline HfO₂ with an oxide layer of 75% Al and 25% Po", "family": "dipole layers between amorphous silica and largely crystalline hafnia", "design": {"dopant": "Po", "codopant": "Al", "share": 75}, "added_cations_1e14_per_cm2": {"Al": 5.44, "Po": 1.81}, "method": "Learned potentials made this structure. NEP89 quenched the two films, and PET-MAD relaxed them, and then, with every mass set to 25 u, melted the middle of the stack at 5000 K, held it at 3200 K for 4.5 ps, cooled it to 1400 K in 9 ps and then to 100 K, and relaxed it. r²SCAN at 500 eV (PAW, Γ point, dipole correction) then relaxed it for up to 12 steps, towards 0.12 eV/Å. Atoms tagged 0 stayed where the potentials put them, and those tagged 2 moved as one body. The undoped stacks' and crystalline oxides' values were calculated beforehand in the DFT code, with the same PAW files. A threshold shift is the vacuum step of a blank, which is the same stack with a layer of HfO₂, less this stack's.", "check_against_measurements": "This method missed its check: for six elements, differences between mean shifts were 0.32 V off, where 0.25 was allowed and predicting no change gives 0.44. That supports a large change's direction, and not its size. The other quantities are unchecked. Measured with Al alone, in other stacks: +40 mV for each 10¹⁴/cm² (Suarez-Segovia et al., IEEE Electron Device Letters), and +0.12 V for 0.56 nm of its oxide (Zheng et al., IEEE Transactions on Electron Devices, 2022). No measured shift was compared for Po.", "limits": "There is no silicon channel, gate metal or fixed charge, and the layer was put at the interface by hand. The potentials have no explicit long-range electrostatics. PET-MAD's energies favour large dipoles more than r²SCAN's do, so it probably exaggerates differences between layers. The slab's free faces can set its gap. The melt's height is fixed by an assumed volume for each oxide, which the added thickness mostly repeats.", "note": "This is one small glass. Its step scatters from glass to glass by 0.6 to 1.2 V, depending on the layer, so only the mean of many is a prediction. A state's shares are as the DFT code divides it among the atoms, and another division would give other shares.", "zero_of_the_shifts": "The blank only adds HfO₂ to HfO₂, which should shift nothing, yet its vacuum step lies 0.26 ± 0.05 V from that of the stack with no layer, for an unknown cause. So the zero of these shifts is unsure by about that much, and those from the blank were mostly more negative than the measured ones.", "threshold_shift_of_all_cells_V": {"mean": -0.368, "standard_error": 0.079, "cells": 126, "mean_from_the_stack_with_no_layer": -0.106}, "r2SCAN": {"vacuum_step_hafnia_less_silica_eV": -0.935, "slab_gap_eV": 2.8, "highest_filled_state_shares": {"O": 0.95, "Si": 0.0, "Hf": 0.04, "Po": 0.0, "Al": 0.01}, "lowest_empty_state_shares": {"O": 0.46, "Si": 0.03, "Hf": 0.02, "Po": 0.48, "Al": 0.01}, "threshold_shift_V": -0.61, "largest_force_left_eV_per_angstrom": 0.077, "dopants": {"Al": {"effective_coordination_number": 4.37, "oxygen_bond_angstrom": 1.81, "share_of_its_oxygens_on_Si": 0.19, "share_of_its_oxygens_on_Hf": 0.86}, "Po": {"effective_coordination_number": 3.59, "oxygen_bond_angstrom": 2.064, "share_of_its_oxygens_on_Si": 0.62, "share_of_its_oxygens_on_Hf": 0.62}}, "Si_O_Si_bridges": 41, "oxygens_on_one_Si": 14, "O_O_bonds": 0}, "structure_from_the_learned_potentials": {"cell_angstrom": [10.5, 10.5, 29.0], "elements": "O Si Si Si O O O Si O O O O O O O Si O O Si Si O O Si O O Si O O Si O Si O Si O Si O O O Si O O O O O Si Si O O O Si O O O O Si O O Si O O O O O Si O Si O Si Si Si O O O O O Hf O Hf O O Hf Hf Hf Hf Hf O O O Hf O O O O Hf O Hf O O O O O O O O O O O O O Hf O Hf Hf O Hf Hf O O O O Hf Hf O O O Hf O O Hf O Hf Hf Hf O O O Hf O O O O Hf O O O O O O Po Al Al O Al Po O O O O Al O O O O Al Al", "tags": "111010100110101011000100100011101000011111101111011010101000010100111010111121111111212121222221221212221222122122211111211122211122221122122121111111111111111111111", "positions_angstrom": [[2.945, 9.626, 12.097], [5.518, 9.646, 9.943], [3.036, 8.388, 11.059], [6.634, 8.382, 7.59], [6.572, 3.8, 18.774], [3.826, 2.789, 8.905], [10.03, 1.022, 12.285], [9.465, 2.589, 8.357], [0.504, 2.255, 7.894], [4.575, 6.555, 17.291], [1.544, 7.965, 10.417], [0.215, 10.23, 7.851], [3.876, 7.193, 11.828], [9.564, 5.928, 6.17], [6.211, 9.82, 11.403], [0.152, 10.073, 6.216], [2.819, 4.646, 11.962], [6.331, 2.7, 10.315], [8.408, 1.641, 5.921], [4.251, 2.934, 7.365], [5.741, 6.997, 7.591], [6.242, 1.333, 17.208], [5.97, 5.375, 7.512], [7.142, 5.053, 6.449], [3.12, 8.977, 18.195], [5.689, 0.572, 6.183], [8.088, 7.968, 7.046], [10.138, 7.206, 8.48], [0.087, 1.764, 10.953], [5.313, 4.699, 11.499], [6.528, 4.338, 10.49], [8.391, 1.663, 7.555], [4.782, 2.116, 10.047], [6.766, 9.087, 9.032], [2.854, 0.858, 6.228], [1.548, 0.157, 5.556], [4.211, 0.313, 5.513], [1.108, 0.825, 10.08], [0.168, 7.05, 10.069], [7.304, 3.118, 15.259], [7.881, 4.993, 11.099], [10.192, 9.776, 14.707], [6.65, 7.125, 11.956], [4.683, 4.481, 7.066], [8.651, 9.31, 14.87], [5.217, 7.294, 12.751], [0.61, 4.71, 13.287], [9.355, 2.199, 9.944], [3.076, 2.492, 6.303], [8.15, 6.485, 11.76], [0.632, 5.588, 10.662], [6.43, 4.784, 8.948], [7.942, 9.556, 13.425], [9.149, 4.119, 7.961], [7.083, 10.436, 17.254], [2.651, 0.53, 7.839], [4.164, 8.756, 9.888], [9.586, 7.378, 6.947], [9.504, 0.503, 5.522], [8.792, 3.213, 5.522], [6.974, 1.133, 5.332], [5.024, 0.62, 9.57], [6.045, 9.573, 6.677], [9.467, 6.546, 14.652], [5.433, 1.809, 7.219], [8.686, 4.574, 6.467], [0.908, 3.075, 11.303], [4.156, 3.816, 12.278], [1.216, 4.572, 11.815], [1.196, 0.878, 8.472], [0.406, 7.182, 14.94], [10.424, 8.464, 6.05], [8.466, 5.202, 19.923], [1.953, 0.647, 14.121], [8.35, 2.367, 20.089], [1.18, 8.569, 16.258], [10.092, 1.308, 21.853], [3.167, 3.543, 19.5], [5.244, 10.498, 19.565], [10.288, 5.396, 18.182], [5.393, 2.692, 15.421], [9.796, 3.659, 19.384], [0.01, 9.052, 19.548], [6.548, 1.831, 19.232], [6.592, 5.087, 23.241], [6.655, 6.619, 19.012], [4.843, 9.039, 23.606], [4.691, 5.166, 19.567], [4.843, 7.671, 22.136], [1.527, 3.984, 16.18], [3.087, 3.837, 21.656], [6.591, 6.555, 21.847], [10.095, 3.837, 21.659], [10.091, 5.086, 23.244], [3.089, 1.308, 21.85], [8.635, 6.564, 18.389], [4.839, 3.79, 23.606], [1.344, 9.036, 23.607], [4.868, 3.953, 16.757], [10.09, 6.556, 21.851], [4.768, 2.417, 20.093], [1.344, 3.789, 23.618], [1.341, 0.979, 23.668], [8.341, 0.982, 23.667], [4.063, 2.352, 11.476], [8.338, 6.234, 23.665], [6.598, 3.835, 21.658], [4.842, 0.98, 23.66], [3.874, 1.226, 15.54], [4.842, 2.421, 22.135], [6.599, 9.084, 21.652], [2.039, 1.697, 16.17], [1.341, 7.671, 22.133], [1.34, 6.232, 23.665], [8.342, 7.673, 22.133], [3.728, 10.299, 13.843], [6.302, 9.008, 17.434], [5.086, 6.341, 14.103], [7.463, 5.491, 17.003], [9.203, 3.117, 17.58], [10.092, 10.333, 23.239], [3.181, 0.116, 19.218], [3.184, 8.787, 15.254], [5.592, 0.9, 13.743], [3.093, 6.557, 21.851], [6.594, 10.336, 23.237], [10.094, 9.085, 21.651], [1.23, 2.984, 19.97], [6.426, 8.779, 19.494], [8.494, 8.102, 19.897], [1.341, 2.424, 22.142], [8.344, 2.425, 22.14], [3.091, 10.332, 23.237], [8.347, 3.791, 23.617], [7.975, 10.313, 15.929], [5.156, 8.756, 13.515], [3.09, 5.085, 23.242], [6.595, 1.307, 21.848], [10.105, 8.279, 17.697], [4.843, 6.233, 23.668], [8.345, 9.039, 23.609], [3.246, 7.025, 18.902], [3.091, 9.084, 21.65], [4.728, 7.86, 20.074], [1.317, 0.034, 16.79], [2.947, 1.875, 18.144], [7.766, 0.034, 18.745], [0.202, 2.22, 14.911], [7.155, 0.683, 12.524], [1.318, 5.339, 17.3], [0.249, 0.78, 13.891], [1.361, 7.668, 19.973], [8.28, 4.01, 16.381], [5.015, 7.768, 15.656], [1.256, 0.015, 19.765], [1.959, 6.959, 17.108], [8.449, 7.735, 15.275], [8.856, 6.319, 13.19], [0.381, 3.956, 14.818], [9.232, 7.338, 10.859], [4.505, 3.507, 13.792], [9.493, 5.021, 15.365], [2.37, 5.14, 18.683], [6.593, 5.059, 20.108], [5.704, 5.143, 17.782]]}, "structure_after_r2SCAN": {"cell_angstrom": [10.5, 10.5, 29.0], "elements": "O Si Si Si O O O Si O O O O O O O Si O O Si Si O O Si O O Si O O Si O Si O Si O Si O O O Si O O O O O Si Si O O O Si O O O O Si O O Si O O O O O Si O Si O Si Si Si O O O O O Hf O Hf O O Hf Hf Hf Hf Hf O O O Hf O O O O Hf O Hf O O O O O O O O O O O O O Hf O Hf Hf O Hf Hf O O O O Hf Hf O O O Hf O O Hf O Hf Hf Hf O O O Hf O O O O Hf O O O O O O Po Al Al O Al Po O O O O Al O O O O Al Al", "tags": "111010100110101011000100100011101000011111101111011010101000010100111010111121111111212121222221221212221222122122211111211122211122221122122121111111111111111111111", "positions_angstrom": [[2.899, 9.634, 11.992], [5.5, 9.635, 9.922], [3.012, 8.363, 11.008], [6.634, 8.382, 7.59], [6.363, 3.808, 18.599], [3.826, 2.789, 8.905], [9.93, 0.974, 12.214], [9.465, 2.589, 8.357], [0.504, 2.255, 7.894], [4.367, 6.534, 17.134], [1.522, 7.914, 10.394], [0.215, 10.23, 7.851], [3.836, 7.187, 11.816], [9.564, 5.928, 6.17], [6.178, 9.874, 11.375], [0.152, 10.073, 6.216], [2.753, 4.639, 11.812], [6.309, 2.669, 10.308], [8.408, 1.641, 5.921], [4.251, 2.934, 7.365], [5.741, 6.997, 7.591], [6.155, 1.326, 17.019], [5.97, 5.375, 7.512], [7.142, 5.053, 6.449], [2.91, 8.967, 17.966], [5.689, 0.572, 6.183], [8.088, 7.968, 7.046], [10.138, 7.206, 8.48], [0.037, 1.729, 10.922], [5.263, 4.654, 11.48], [6.487, 4.31, 10.481], [8.391, 1.663, 7.555], [4.764, 2.081, 10.032], [6.766, 9.087, 9.032], [2.854, 0.858, 6.228], [1.548, 0.157, 5.556], [4.211, 0.313, 5.513], [1.082, 0.802, 10.071], [0.135, 7.031, 10.051], [7.141, 3.121, 15.041], [7.832, 4.974, 11.091], [10.167, 9.71, 14.57], [6.589, 7.147, 11.865], [4.683, 4.481, 7.066], [8.616, 9.3, 14.79], [5.188, 7.326, 12.718], [0.549, 4.702, 13.212], [9.313, 2.185, 9.925], [3.076, 2.492, 6.303], [8.085, 6.49, 11.694], [0.553, 5.545, 10.593], [6.43, 4.784, 8.948], [7.869, 9.582, 13.375], [9.149, 4.119, 7.961], [7.028, 10.452, 17.105], [2.651, 0.53, 7.839], [4.168, 8.709, 9.857], [9.586, 7.378, 6.947], [9.504, 0.503, 5.522], [8.792, 3.213, 5.522], [6.974, 1.133, 5.332], [4.978, 0.593, 9.519], [6.045, 9.573, 6.677], [9.373, 6.543, 14.577], [5.433, 1.809, 7.219], [8.686, 4.574, 6.467], [0.852, 3.036, 11.279], [4.057, 3.796, 12.21], [1.149, 4.546, 11.743], [1.196, 0.878, 8.472], [0.318, 7.15, 14.841], [10.424, 8.464, 6.05], [8.236, 5.212, 19.723], [1.888, 0.744, 13.944], [8.137, 2.384, 19.898], [1.084, 8.589, 16.134], [9.862, 1.332, 21.654], [2.952, 3.534, 19.314], [5.054, 10.498, 19.311], [10.07, 5.412, 17.998], [5.245, 2.664, 15.314], [9.581, 3.674, 19.196], [-0.225, 9.086, 19.363], [6.346, 1.851, 19.055], [6.362, 5.111, 23.042], [6.431, 6.622, 18.81], [4.613, 9.063, 23.406], [4.469, 5.17, 19.4], [4.613, 7.695, 21.936], [1.362, 3.967, 16.07], [2.857, 3.86, 21.456], [6.362, 6.579, 21.648], [9.865, 3.86, 21.459], [9.861, 5.109, 23.045], [2.86, 1.331, 21.651], [8.411, 6.563, 18.194], [4.609, 3.814, 23.407], [1.114, 9.06, 23.408], [4.638, 3.896, 16.652], [9.861, 6.579, 21.652], [4.561, 2.413, 19.9], [1.114, 3.813, 23.419], [1.111, 1.002, 23.469], [8.111, 1.006, 23.468], [4.026, 2.307, 11.452], [8.108, 6.258, 23.466], [6.369, 3.858, 21.459], [4.613, 1.004, 23.461], [3.767, 1.169, 15.465], [4.612, 2.445, 21.935], [6.369, 9.108, 21.453], [1.917, 1.722, 16.034], [1.111, 7.694, 21.933], [1.11, 6.256, 23.466], [8.112, 7.696, 21.934], [3.642, 10.325, 13.741], [6.234, 9.015, 17.205], [5.104, 6.374, 14.066], [7.243, 5.481, 16.8], [8.98, 3.111, 17.4], [9.862, 10.356, 23.039], [2.971, 0.076, 19.052], [3.011, 8.795, 15.082], [5.525, 0.928, 13.683], [2.863, 6.58, 21.652], [6.364, 10.36, 23.038], [9.864, 9.109, 21.452], [1.005, 2.986, 19.768], [6.221, 8.779, 19.304], [8.274, 8.095, 19.694], [1.111, 2.447, 21.942], [8.114, 2.449, 21.94], [2.861, 10.356, 23.038], [8.117, 3.814, 23.417], [8.015, 10.349, 15.849], [5.098, 8.79, 13.47], [2.861, 5.108, 23.043], [6.365, 1.33, 21.648], [9.952, 8.316, 17.518], [4.613, 6.256, 23.469], [8.115, 9.063, 23.409], [3.009, 7.001, 18.769], [2.861, 9.108, 21.451], [4.508, 7.893, 19.872], [1.159, 0.076, 16.605], [2.751, 1.851, 17.999], [7.616, 0.031, 18.626], [0.035, 2.198, 14.784], [7.097, 0.706, 12.507], [1.115, 5.342, 17.151], [0.177, 0.752, 13.796], [1.142, 7.698, 19.778], [8.079, 4.008, 16.198], [4.835, 7.791, 15.594], [1.048, 0.02, 19.573], [1.801, 6.934, 16.968], [8.365, 7.734, 15.208], [8.764, 6.325, 13.123], [0.222, 3.927, 14.708], [9.189, 7.331, 10.817], [4.291, 3.513, 13.747], [9.35, 5.008, 15.25], [2.128, 5.141, 18.556], [6.364, 5.072, 19.93], [5.494, 5.13, 17.61]]}, "run_times": ["melt and quench of 2 cells with the learned potential PET-MAD, 64 runs (165 atoms): 3,810 to 7,407 s each on 4 vCPUs (AMD EPYC).", "r²SCAN relaxation, 127 runs (165 atoms): 298 to 1,766 s each on 16 vCPUs (AMD EPYC, Intel Xeon).", "HSE06 single point, 4 runs (165 atoms): 636 to 881 s each on 16 vCPUs (AMD EPYC, Intel Xeon)."]}